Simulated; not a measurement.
{"property": "energy of a planar fault", "host": "Ni3Si", "host_structure": "L1₂", "fault": "superlattice intrinsic stacking fault on (1 1 1), with a shift of 1/3[-1 -1 2]", "series": ["The superlattice intrinsic stacking fault on (1 1 1), with a shift of 1/3[-1 -1 2] in L1₂ crystals", "Planar faults in L1₂ Ni3Si"], "definition": "The energy is the excess over the perfect crystal, for each unit of the fault's area.", "method": "r²SCAN, with plane waves and PAW, in a periodic cell of 48 atoms with no vacuum, and one fault in its 24 Å. The learned potential PET-MAD relaxed 4 shaken starts, and 4 in cells doubled in the plane. r²SCAN relaxed the ideal structure, the potential's lowest and a shake of the best, with the atoms and the cell's third vector free. No atom was added or removed. The plane waves faded out smoothly about a cutoff of 480 eV, with Gaussian smearing of 0.2 eV, and energies are taken to zero width. It was relaxed on 9×9×3 (generalised) k-points, and its energy is on 17×17×4 (generalised). The DFT code's search for lower electronic states ran on each final structure, on the coarser mesh, and included magnetic ones. PBEsol, RPBE and LDA repeated it as single points on r²SCAN's structures, at 360, 360 and 360 eV. The structures were scaled by 0.999 for PBEsol, 1.020 for RPBE and 0.990 for LDA, which brings the pure host to that functional's own volume. There is no spin–orbit coupling, and no vibration or temperature. Neighbours are listed out to 2.99 Å, or to 1.22 times the nearest one's distance if that is more.", "known_errors": "This method missed its check against measurements. On 15 faults in eight ordered metals the median error was 41% (57 mJ/m²), 13 were too high, seven of them twofold or more, and only 52 of 75 pairs were in the right order. Cells half as long again moved 14 faults' energies by 1.2 mJ/m² (0.5%) on average, and at most by 9 (2.5%). A search with about three times the starts changed none of 19 boundaries drawn at random. A metal's expansion is an estimate, corrected by the finer mesh's stress and a guessed stiffness, and can differ by 0.05 Å from its relaxed structure's.", "fault_energy_mJ_per_m2": {"r2SCAN": 418, "PBEsol": 421, "RPBE": 377, "LDA": 435}, "agreement": "The methods agree on the sign. They span 58, or 14% of their mean size.", "at_the_fault_r2SCAN": {"energy_for_each_cell_of_the_plane_meV": 542.4, "area_of_that_cell_ang2": 20.79, "on_the_coarser_mesh_mJ_per_m2": 418, "expansion_along_the_normal_ang": -0.01, "nearest_inequivalent_atoms": [{"element": "Si", "height_ang": 0.98, "neighbours_ang": "3 Ni at 2.438, 9 Ni at 2.451", "bader_charge_e": 0.46}, {"element": "Ni", "height_ang": 0.99, "neighbours_ang": "2 Si at 2.439, 4 Ni at 2.446, 4 Ni at 2.451, 2 Si at 2.450", "bader_charge_e": -0.16}, {"element": "Si", "height_ang": 2.98, "neighbours_ang": "3 Ni at 2.439, 9 Ni at 2.451", "bader_charge_e": 0.48}, {"element": "Ni", "height_ang": 2.99, "neighbours_ang": "4 Ni at 2.444, 2 Ni at 2.448, 4 Si at 2.451, 2 Ni at 2.457", "bader_charge_e": -0.15}, {"element": "Ni", "height_ang": 4.99, "neighbours_ang": "8 Ni at 2.449, 4 Si at 2.452", "bader_charge_e": -0.16}, {"element": "Si", "height_ang": 4.99, "neighbours_ang": "12 Ni at 2.450", "bader_charge_e": 0.47}]}, "starts_on_the_coarser_mesh_r2SCAN": [{"start": "the ideal structure", "atoms": 48, "energy_mJ_per_m2": 418, "sideways_move_from_the_ideal_ang": 0.0, "ended": "as the one given"}, {"start": "the potential's lowest", "atoms": 48, "energy_mJ_per_m2": 419, "sideways_move_from_the_ideal_ang": 0.0}, {"start": "a shake of the best", "atoms": 48, "energy_mJ_per_m2": 419, "sideways_move_from_the_ideal_ang": 0.0}], "perfect_crystal_r2SCAN": {"space_group": "Pm-3m (221)", "unstrained_cell_to_which_the_indices_refer": {"a_ang": 3.464, "b_ang": 3.464, "c_ang": 3.464, "alpha": 90.0, "beta": 90.0, "gamma": 90.0}, "bulk_modulus_at_fixed_shape_and_sites_GPa": 240, "atoms": [{"element": "Ni", "neighbours_ang": "8 Ni at 2.450, 4 Si at 2.450", "bader_charge_e": -0.16}, {"element": "Si", "neighbours_ang": "12 Ni at 2.450", "bader_charge_e": 0.48}]}, "structure_r2SCAN": {"space_group": "R-3m (166)", "cell_ang": [[4.899, 0.0, 0.0], [2.45, 4.243, 0.0], [-2.45, 1.414, 23.988]], "atoms_ang": ["Ni 3.675 3.536 1.007", "Ni 4.899 1.414 1.007", "Ni 6.124 3.536 1.007", "Si 2.450 1.414 1.006", "Ni 3.674 0.707 3.007", "Ni 2.450 2.828 3.007", "Ni 1.225 0.707 3.007", "Si 4.899 2.829 3.007", "Ni 1.225 2.121 5.008", "Ni 4.899 4.243 5.008", "Ni 3.674 2.121 5.008", "Si 2.450 4.243 5.003", "Ni 3.674 3.536 7.009", "Ni 0.000 1.414 7.009", "Ni 1.225 3.536 7.009", "Si 2.450 1.414 7.007", "Ni 3.678 0.705 9.008", "Ni 2.450 2.833 9.008", "Ni 1.221 0.705 9.008", "Si 4.899 2.829 9.013", "Ni 1.224 2.122 11.001", "Ni 4.899 4.242 11.001", "Ni 3.675 2.122 11.001", "Si 2.450 4.243 11.013", "Ni 1.226 4.949 13.001", "Ni 2.450 2.830 13.001", "Ni 3.673 4.949 13.001", "Si 0.000 2.829 12.988", "Ni 1.221 2.123 14.993", "Ni 4.899 4.239 14.993", "Ni 3.678 2.123 14.993", "Si 2.450 4.243 14.989", "Ni 3.675 3.536 16.993", "Ni 0.000 1.414 16.993", "Ni 1.225 3.536 16.993", "Si 2.450 1.414 16.994", "Ni 1.225 4.950 18.993", "Ni 2.450 2.828 18.993", "Ni 3.675 4.950 18.993", "Si 0.000 2.829 18.998", "Ni 1.225 2.121 20.995", "Ni 0.000 4.243 20.995", "Ni -1.225 2.121 20.995", "Si 2.450 4.243 20.994", "Ni 3.674 3.536 22.994", "Ni 0.000 1.414 22.994", "Ni 1.225 3.536 22.994", "Si 2.450 1.414 22.996"]}, "run_times": ["r²SCAN relaxation of the perfect crystal, in the DFT code (4 atoms): 31 s on 8 vCPUs (AMD EPYC).", "a search of a boundary's structures on the learned potential PET-MAD (48 atoms): 45 s on 16 vCPUs (AMD EPYC).", "r²SCAN relaxation of a fault, with single points of it and of the perfect crystal, in the DFT code (48 atoms): 1,135 s on 16 vCPUs (AMD EPYC).", "PBEsol search for the perfect crystal's volume, in the DFT code (4 atoms): 7 s on 8 vCPUs (AMD EPYC).", "PBEsol single points on r²SCAN's structures, in the DFT code (48 atoms): 166 s on 16 vCPUs (AMD EPYC).", "RPBE search for the perfect crystal's volume, in the DFT code (4 atoms): 10 s on 8 vCPUs (AMD EPYC).", "RPBE single points on r²SCAN's structures, in the DFT code (48 atoms): 239 s on 16 vCPUs (AMD EPYC).", "LDA search for the perfect crystal's volume, in the DFT code (4 atoms): 8 s on 8 vCPUs (AMD EPYC).", "LDA single points on r²SCAN's structures, in the DFT code (48 atoms): 171 s on 16 vCPUs (AMD EPYC)."]}